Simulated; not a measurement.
{"material": "amorphous Ti₃₁Hf₃₀Ta₂₆Nb₁₃ oxide", "family": "amorphous high-κ oxides", "design": {"base": "Hf", "second": "Nb", "second_percent": 13, "third": "Ta", "third_percent": 26, "fourth": "Ti", "fourth_percent": 31, "nitrogen": 0}, "nominal_atomic_percent": {"Hf": 9.39, "Nb": 4.07, "O": 68.7, "Ta": 8.14, "Ti": 9.7}, "method": "One cell of this glass, which learned potentials quenched from the melt and DFT then relaxed. One cell's values scatter about the glass's. Springs kept the hot anions from pairing. So fast a quench leaves more disorder than a real glass has, and the composition may really crystallise or unmix. VASP then calculated the cells in r²SCAN+rVV10 at one k-point, without spin. A cell counts as relaxed if no force is over 0.15 eV/Å. A learned potential proposes how the ions follow a strain or a field, and directions in which it slides are pinned. That can leave one cell's modulus a fifth too high. The moduli are Voigt's averages, an upper bound. Neighbours are counted within 1.32 times the cation's usual distance to its three nearest anions, and their means are over the cations. The mean bond length averages each kind of bond's median. The formation energy is from the elements' crystals and molecules, whose runs had their own cutoff and k-meshes, with no correction. The electrons' responses are plain r²SCAN's. The spectrum is of independent electrons on a finer mesh, with the empty bands raised by HSE06's shift. Tauc's line is fitted where α is 30,000 to 200,000 per cm, and no gap is given where it ends well below the cells' lowest transitions. The index is at 633 nm, from ε∞ in a finite field, with that spectrum's dispersion.", "check_against_measurements": {"summary": "Against measurements on dense films and bulk glasses of oxides and oxynitrides, this method's mean error, and its root-mean-square error in a change, were: density 1% low and 5% (45 cases); Young's modulus 18% low and 21% (29 cases); index 1% high and 3% (34 cases); dielectric constant κ 3% low and 37% (76 cases); Tauc gap 13% low and 23% (31 cases, and 1 with no value). Over amorphous materials of all sorts, they were 1% high and 2% for 50 bond lengths, and 1% high and 13% for 53 coordination numbers. No formation energy or thermal conductivity was compared.", "properties": {"density": {"bar": "met", "least_change_taken_as_resolved": "12%"}, "Young's modulus": {"bar": "missed, with an error in a change of 21% (23% among films), against a bar of 11% and 64% for predicting no change", "least_change_taken_as_resolved": "26%"}, "refractive index": {"bar": "missed, with an error in a change of 4.1% among films, against a bar of 3.5% and 19% for predicting no change", "least_change_taken_as_resolved": "7%"}, "dielectric constant κ": {"bar": "missed, with an error in a change of 37% (45% among films), against a bar of 15% and 90% for predicting no change", "least_change_taken_as_resolved": "57%"}, "Tauc gap": {"bar": "missed, with an error in a change of 23%, against a bar of 9% and 39% for predicting no change", "least_change_taken_as_resolved": "26%"}, "mean bond length": {"bar": "missed, with an error in a change of 2.7% among films, against a bar of 2% and 22% for predicting no change", "least_change_taken_as_resolved": "4%"}, "mean coordination number": {"bar": "missed, with an error in a change of 13% (15% among films), against a bar of 10% and 69% for predicting no change", "least_change_taken_as_resolved": "17%"}}}, "atoms_in_the_cell": {"Hf": 9, "Nb": 4, "O": 68, "Ta": 8, "Ti": 10}, "density_g_per_cm3": 6.443, "youngs_modulus_gpa": 105.18, "mean_coordination": 5.645, "mean_bond_length_angstrom": 1.997, "formation_energy_ev_per_atom": -3.252, "bulk_modulus_gpa": 86.957, "shear_modulus_gpa": 40.504, "failures": [], "structure_from_the_learned_potential": {"cubic_cell_side_angstrom": 10.991, "positions_angstrom": {"Hf": [[7.853, 1.074, 0.07], [4.315, 10.335, 5.145], [2.349, 8.822, 1.896], [4.971, 7.071, 8.778], [10.697, 9.699, 10.091], [7.923, 3.073, 2.853], [0.243, 6.671, 0.57], [7.118, 8.066, 5.539], [3.841, 3.412, 8.924]], "Nb": [[10.502, 3.544, 0.144], [8.21, 6.147, 2.613], [2.562, 9.724, 8.326], [0.12, 8.173, 4.924]], "O": [[2.824, 10.382, 6.632], [3.215, 2.013, 10.232], [5.164, 0.209, 3.406], [2.694, 2.749, 7.51], [8.214, 5.266, 8.863], [8.91, 0.2, 5.773], [5.964, 2.86, 3.357], [0.887, 8.611, 0.418], [9.653, 5.327, 0.105], [9.414, 10.89, 10.987], [10.17, 3.266, 9.413], [4.218, 10.314, 9.058], [7.454, 4.653, 1.786], [4.599, 7.354, 10.774], [7.754, 9.097, 7.03], [7.387, 9.657, 4.211], [9.729, 7.838, 10.213], [7.346, 6.839, 0.797], [3.698, 1.607, 5.033], [1.253, 1.538, 4.105], [0.797, 8.462, 3.235], [10.0, 10.572, 3.125], [1.959, 3.918, 5.167], [6.355, 9.287, 1.089], [1.538, 10.823, 9.792], [5.594, 10.939, 6.615], [3.598, 4.592, 10.713], [0.819, 2.102, 0.513], [2.984, 6.509, 4.173], [5.238, 2.132, 8.515], [1.007, 6.24, 9.714], [9.807, 6.926, 2.112], [3.289, 3.722, 2.698], [4.936, 5.125, 8.305], [9.122, 2.67, 1.131], [7.209, 0.073, 9.124], [4.354, 8.475, 2.387], [7.713, 6.072, 6.052], [8.777, 4.81, 3.914], [2.185, 6.806, 1.492], [3.587, 1.297, 1.795], [7.572, 2.71, 9.932], [7.669, 1.009, 2.304], [1.293, 10.756, 1.769], [3.214, 7.936, 8.297], [3.455, 10.102, 0.626], [0.365, 1.722, 6.51], [9.888, 10.257, 8.347], [6.92, 3.725, 7.108], [6.779, 7.084, 3.469], [5.038, 8.453, 4.954], [0.183, 5.906, 4.759], [0.271, 9.978, 5.334], [5.785, 7.156, 6.972], [10.438, 6.415, 7.292], [0.884, 8.739, 8.509], [1.031, 4.696, 1.005], [2.707, 10.041, 3.811], [8.704, 1.718, 7.673], [5.856, 0.807, 0.424], [9.558, 3.871, 6.505], [1.475, 7.636, 6.069], [8.933, 2.115, 4.324], [9.255, 7.635, 4.984], [4.671, 5.97, 2.117], [5.212, 5.345, 5.032], [2.244, 5.574, 7.268], [6.862, 7.594, 9.345]], "Ta": [[9.569, 5.609, 5.84], [2.229, 0.916, 0.306], [5.081, 10.559, 1.547], [8.264, 6.664, 10.093], [3.022, 5.068, 1.369], [4.248, 2.201, 3.324], [0.92, 10.827, 3.662], [8.435, 0.122, 3.867]], "Ti": [[9.663, 1.991, 6.136], [2.017, 2.319, 5.896], [5.546, 0.397, 8.372], [8.41, 10.677, 7.608], [6.079, 5.242, 6.639], [4.726, 6.77, 3.93], [8.229, 3.413, 8.453], [1.94, 5.723, 5.471], [5.576, 7.548, 1.197], [1.158, 6.864, 8.085]]}}, "structure_relaxed_by_dft": {"cubic_cell_side_angstrom": 10.876, "positions_angstrom": {"Hf": [[7.713, 1.064, 0.103], [4.315, 10.243, 5.194], [2.279, 8.695, 1.946], [4.811, 7.311, 8.791], [10.563, 9.683, 10.021], [7.591, 3.136, 2.836], [0.278, 6.583, 0.378], [7.064, 8.016, 5.502], [4.416, 3.276, 8.849]], "Nb": [[10.346, 3.478, 0.119], [8.23, 6.241, 2.645], [2.44, 9.551, 8.305], [0.039, 8.128, 5.022]], "O": [[2.835, 10.388, 6.728], [3.361, 1.959, 10.145], [5.187, 0.161, 3.542], [2.925, 2.923, 7.605], [7.902, 5.265, 8.72], [8.929, 0.257, 5.729], [5.604, 2.959, 3.388], [0.893, 8.567, 0.369], [9.51, 5.283, 10.84], [9.288, 10.758, 0.15], [9.783, 3.083, 9.347], [4.34, 9.448, 8.968], [7.32, 4.764, 1.835], [4.495, 7.129, 10.767], [8.264, 8.827, 6.852], [7.471, 9.531, 4.168], [9.624, 7.841, 9.97], [7.414, 6.894, 0.858], [3.824, 1.464, 5.3], [1.685, 1.568, 4.005], [0.666, 8.429, 3.297], [9.966, 10.836, 3.174], [2.763, 3.693, 4.927], [6.331, 9.226, 1.165], [1.623, 10.681, 9.721], [5.877, 10.283, 6.591], [3.922, 4.373, 10.568], [0.795, 2.039, 0.434], [2.854, 6.496, 3.803], [5.053, 1.438, 8.317], [0.836, 6.155, 9.344], [9.835, 6.838, 1.965], [3.022, 3.769, 2.461], [4.674, 5.35, 8.27], [8.913, 2.719, 1.145], [7.304, 10.757, 9.105], [4.324, 8.401, 2.372], [7.522, 5.95, 5.938], [8.698, 4.714, 3.834], [2.175, 6.767, 1.288], [3.565, 1.314, 1.947], [7.109, 2.705, 9.875], [7.462, 1.065, 2.281], [1.298, 10.641, 1.831], [2.916, 7.641, 8.096], [3.417, 10.029, 0.711], [0.403, 2.046, 6.287], [9.956, 10.586, 8.321], [6.237, 3.637, 7.431], [6.651, 7.083, 3.412], [4.972, 8.333, 4.928], [0.25, 5.34, 4.641], [0.281, 9.919, 5.387], [5.816, 7.267, 7.04], [10.291, 6.723, 6.748], [0.764, 8.721, 8.22], [1.067, 4.654, 0.708], [2.714, 9.847, 3.882], [8.34, 1.737, 7.541], [5.742, 0.725, 0.383], [9.188, 3.909, 6.611], [1.604, 7.475, 5.721], [8.497, 2.217, 4.433], [9.082, 7.286, 4.517], [4.728, 5.88, 2.097], [4.914, 5.494, 5.186], [1.911, 5.297, 6.909], [6.757, 7.713, 9.393]], "Ta": [[9.39, 5.474, 5.601], [2.323, 0.965, 0.355], [5.027, 10.479, 1.693], [8.16, 6.661, 9.965], [3.158, 5.095, 1.179], [3.844, 2.382, 3.526], [1.003, 10.778, 3.707], [8.312, 0.245, 3.856]], "Ti": [[9.478, 2.074, 6.131], [2.259, 2.337, 6.08], [5.619, 10.709, 8.361], [8.448, 10.517, 7.511], [5.854, 5.373, 6.727], [4.622, 6.786, 3.867], [7.869, 3.378, 8.419], [1.989, 5.475, 5.117], [5.607, 7.494, 1.221], [1.166, 6.754, 7.753]]}}, "run_times": ["melt and quench on the learned potential PET-MAD-S 1.6 (with VASP's single points, to correct its pressure), 6 runs (99 atoms): 5,917 to 11,341 s each on 4 vCPUs (AMD EPYC).", "r²SCAN+rVV10 relaxation in VASP, 6 runs (99 atoms): 304 to 10,693 s each on 16 vCPUs (AMD EPYC).", "r²SCAN response to a field in VASP, 4 runs (99 atoms): 1,748 to 4,800 s each on 16 vCPUs (AMD EPYC).", "r²SCAN response to a field in VASP (again, by damped steps, as the Born charges had missed their sum rule) (99 atoms): 1,864 s on 16 vCPUs (AMD EPYC).", "r²SCAN+rVV10 force constants in VASP, 4 runs (99 atoms): 412 to 811 s each on 16 vCPUs (AMD EPYC).", "r²SCAN+rVV10 elastic constants in VASP, 6 runs (99 atoms): 898 to 1,987 s each on 16 vCPUs (AMD EPYC, Intel Xeon).", "HSE06 levels in VASP, 4 runs (99 atoms): 227 to 367 s each on 16 vCPUs (AMD EPYC).", "r²SCAN optical spectrum in VASP, 4 runs (99 atoms): 661 to 1,165 s each on 16 vCPUs (AMD EPYC)."]}